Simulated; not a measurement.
{"formula": "HfFeGe", "space_group": "P-62m", "property": "Bader charges", "method": {"name": "r²SCAN, with Bader's analysis of the density", "program": "our DFT code", "known_error": "In our tests on over 100 crystals, our DFT code's and VASP's mean charges of an element differed by 0.01 e in the median, and by about 0.3 e at most, in perchlorates, where our DFT code's match a calculation with all the electrons."}, "notes": ["Sites are numbered by element in the order of the structure's list, and are given only where an element's atoms differ by 0.05 e or more.", "A Bader charge is not an oxidation state: in a salt it's usually smaller, and in an alloy it also counts how the atoms share the space.", "Our own script averages the atoms' charges, and gives any maximum of the density on a bond between two like atoms of a non-metal or metalloid to those atoms.", "Electrons between the atoms, as in an electride, count as an atom's unless the density has a maximum there.", "The values leave out spin–orbit coupling.", "The remaining notes are on the crystal's structure and ground state.", "r²SCAN can give a metal moments that are too large, or that the real one lacks, and can choose the wrong order."], "caution": "The crystal's structure or ground state is in some doubt; see the notes after the results.", "structure": {"cell": {"a": 6.698, "c": 3.609}, "sites": [["Hf", "3f", 0.4088, 0, 0], ["Fe", "3g", 0.7507, 0, 0.5], ["Ge", "1a", 0, 0, 0], ["Ge", "2d", "1/3", "2/3", 0.5]], "relaxed_in": "r²SCAN", "starting_structure": "a calculated one from the Materials Project"}, "values": {"mean_charges_e": {"Hf": 1.53, "Fe": -0.19, "Ge": -1.33}, "charges_of_unlike_sites_e": {"Ge1": -1.02, "Ge2": -1.49}, "mean_basin_volumes_Å3": {"Hf": 13.8, "Fe": 14.0, "Ge": 18.9}}, "ground_state": {"method": "r²SCAN", "program": "our DFT code", "energy_above_hull_meV_per_atom": 0, "magnetic_order": "ferrimagnetic", "kind_of_order_is_decided_in_this_method": false}, "notes_on_the_results": {"notes": ["The remaining notes are on the crystal's structure and ground state.", "The magnetic order is undecided, since most of the net moment is that of Fe spins, alone or in chains or layers, on which the other spins' couplings largely cancel, and no order was obtained that differs only in that these alternate.", "A non-collinear magnetic order, of which none was calculated, is likely to be lower.", "In its magnetic order, a distortion shifts atoms by up to 0.01 Å, which is averaged out in the structure that is given."]}, "run_times": {"this_property": ["Our DFT code, r²SCAN single point with Bader charges (9 atoms, 896 k-points, spin-polarised): 59 s on 16 vCPUs (AMD EPYC)."]}}